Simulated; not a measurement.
{"formula": "C9H3Cl4NO2", "space_group": "P2_12_12_1", "property": "relaxed structure and formation energy", "method": {"name": "r²SCAN+rVV10", "program": "dft", "known_error": "On molecular and organic crystals with hydrogen in our tests, none with a Hubbard U, it put 14 formation energies 0.1 eV per atom below their measured enthalpies, and made volumes 5% too small, on average. Its competing phases and elements may have used any of our builds. Put on one zero, their energies agreed within 0.13 meV per atom in nine of ten, but about one magnetic run in fifty ended in another state."}, "notes": ["The hull is built from a list of measured and predicted phases of these elements, in the same method. Most of those were relaxed by a learned potential and then loosely by DFT, which in a few left the potential's cell as it was.", "The cohesive energy is relative to free atoms, and not to free molecules.", "An organic compound can lie far above the hull and still keep, since its bonds change only over high barriers.", "The groups are judged by their atoms' distances, and leave out bonds to metals.", "A label such as C1 counts that element's sites, in the structure's order.", "The formation energy is relative to graphite, H₂ molecules, O₂ molecules, N₂ molecules and Cl₂ molecules.", "Our list of phases has no other structure of this formula, so none was compared.", "In a crystal of molecules, the gap in r²SCAN+rVV10 was typically 35 to 45% narrower than by G₀W₀ in our tests."], "structure": {"cell": {"a": 7.483, "b": 10.025, "c": 14.122}, "sites": [["C", "4a", 0.044, 0.0443, 0.1792], ["C", "4a", 0.0572, 0.0855, 0.2793], ["C", "4a", 0.0783, 0.165, 0.4632], ["C", "4a", 0.088, 0.6389, 0.1707], ["C", "4a", 0.1165, 0.606, 0.3754], ["C", "4a", 0.2195, 0.0705, 0.3268], ["C", "4a", 0.2115, 0.4062, 0.8165], ["C", "4a", 0.2303, 0.112, 0.4199], ["C", "4a", 0.2325, 0.3481, 0.715], ["H", "4a", 0.0855, 0.1989, 0.536], ["H", "4a", 0.1474, 0.8957, 0.9602], ["H", "4a", 0.1674, 0.9719, 0.7897], ["O", "4a", 0.1042, 0.3032, 0.6748], ["O", "4a", 0.1511, 0.9733, 0.1404], ["N", "4a", 0.0785, 0.6772, 0.0804], ["Cl", "4a", 0.0274, 0.3327, 0.8737], ["Cl", "4a", 0.0628, 0.7802, 0.3851], ["Cl", "4a", 0.1404, 0.5341, 0.4879], ["Cl", "4a", 0.1713, 0.5806, 0.7959]], "relaxed_in": "r²SCAN+rVV10", "before_relaxation": {"source": "a measured one from the Crystallography Open Database", "space_group": "P2_12_12_1", "cell": {"a": 7.611, "b": 10.301, "c": 14.172}, "sites": [["C", "4a", 0.0388, 0.05, 0.1773], ["C", "4a", 0.0522, 0.0912, 0.2782], ["C", "4a", 0.0745, 0.1646, 0.4605], ["C", "4a", 0.0896, 0.6437, 0.1731], ["C", "4a", 0.1208, 0.6079, 0.3759], ["C", "4a", 0.2102, 0.0746, 0.3259], ["C", "4a", 0.215, 0.4025, 0.817], ["C", "4a", 0.22, 0.1136, 0.4186], ["C", "4a", 0.2356, 0.3397, 0.7182], ["H", "4a", 0.0838, 0.1908, 0.5232], ["H", "4a", 0.1756, 0.8948, 0.9521], ["H", "4a", 0.1931, 0.9619, 0.7958], ["O", "4a", 0.1123, 0.2922, 0.6804], ["O", "4a", 0.1445, 0.9852, 0.138], ["N", "4a", 0.0805, 0.6797, 0.0822], ["Cl", "4a", 0.0294, 0.3383, 0.8739], ["Cl", "4a", 0.0762, 0.7791, 0.3876], ["Cl", "4a", 0.1443, 0.5342, 0.487], ["Cl", "4a", 0.1837, 0.5738, 0.7945]]}}, "values": {"formation_energy_eV_per_atom": -0.175, "energy_above_hull_meV_per_atom": 280, "cohesive_energy_eV_per_atom": 5.02, "band_gap_eV": 2.61, "gap_is_direct": false, "least_direct_gap_eV": 2.62, "density_g_per_cm3": 1.87, "volume_Å3_per_atom": 13.94, "magnetic_order": "none", "covalent_groups_of_non_metals_per_formula_unit": {"C9H3Cl4NO2": 1}, "dimensions_of_bonding": 0, "is_polar": false, "nearest_neighbours_Å": {"C–H": 1.08, "C–O": 1.2, "C–N": 1.33, "C–C": 1.38, "C–Cl": 1.75}, "neighbours": {"C1 and C9": "1 O at 1.20 Å and 2 C at 1.48 to 1.56 Å", "C2": "3 C (2 at 1.40 and 1 at 1.48 Å)", "C3": "1 H at 1.08 Å, 1 N at 1.33 Å and 1 C at 1.40 Å (N–C–C 123°)", "C4": "1 N at 1.33 Å and 2 C at 1.40 and 1.49 Å", "C5 and C7": "2 C at 1.54 to 1.56 Å (110 to 113° apart) and 2 Cl at 1.75 to 1.80 Å", "C6 and C8": "1 H at 1.08 Å and 2 C at 1.38 to 1.40 Å (C–C–C 118 to 119°)", "H1, H2 and H3": "1 C at 1.08 Å", "O1 and O2": "1 C at 1.20 Å", "N": "2 C at 1.33 Å (118° apart)", "Cl1, Cl2, Cl3 and Cl4": "1 C at 1.75 to 1.80 Å"}, "lowest_mixture_of_other_formulas": [{"formula": "C", "share_of_atoms": 0.364}, {"formula": "NH4Cl", "space_group": "P-43m", "share_of_atoms": 0.237, "formation_energy_eV_per_atom": -0.706, "structure_is_from": "the Materials Project"}, {"formula": "C2Cl6", "space_group": "Pnma", "share_of_atoms": 0.228, "formation_energy_eV_per_atom": -0.301, "structure_is_from": "the Materials Project"}, {"formula": "CO2", "space_group": "Pa-3", "share_of_atoms": 0.158, "formation_energy_eV_per_atom": -1.384, "structure_is_from": "the Materials Project"}, {"formula": "N2", "space_group": "P4_2/mnm", "share_of_atoms": 0.013, "formation_energy_eV_per_atom": -0.047, "structure_is_from": "the Materials Project"}], "energy_above_that_mixture_meV_per_atom": 280}, "measured": ["Measured at 295 K: a = 7.611 Å, b = 10.301 Å and c = 14.172 Å (Cheng et al., Acta Crystallographica E, 2007; COD 2212701). The relaxed volume is 4.7% smaller. In the measured cell, the relaxed fractional coordinates put every atom but H within 0.16 Å of its measured place, and every H within 0.25 Å. A measured place of H is often rough, above all where it was found with X-rays, which hardly see H and put it too near the atom that it is bonded to."], "notes_on_the_results": {"notes": ["DFT reaches this structure both by itself and after a learned potential has taken the relaxation's first steps. No distortion of lower symmetry was looked for, except any that an order of spins or orbitals brings, so the crystal may be unstable against one.", "The strongest bonds, judged by their lengths, form separate C₉H₃O₂NCl₄ groups, and the shortest contact between those is H–O at 2.23 Å. Between atoms other than H it is O–Cl at 3.07 Å.", "No moments survive from a start with parallel spins.", "The band gap is indirect, from the zone-boundary point k = (0, 0, 0.5) to Γ. At their nearest, the two edges' k-points lie 0.22 Å⁻¹ apart. The least direct gap lies at Γ. Here k is in the reciprocal axes of the conventional cell."]}, "run_times": {"relaxation_and_ground_state": ["The learned potential PET-MAD, first guess at the structure, which DFT may not use (76 atoms): 34 s on 4 vCPUs (AMD EPYC).", "r²SCAN+rVV10 single point, 2 runs (76 atoms, 12 k-points, spin-polarised): 40 to 58 s each on 16 vCPUs (Intel Xeon).", "r²SCAN+rVV10 relaxation, 4 runs (76 atoms): from 31 s (8 k-points, 8 steps) to 72 s (12 k-points, 12 steps) on 16 vCPUs (Intel Xeon), summing to 3.4 min.", "r²SCAN+rVV10 single point with band energies, 2 runs (76 atoms, 12 k-points): 46 s (bands at 8 k-points) and 57 s (bands at 28 k-points) on 16 vCPUs (Intel Xeon).", "Together these used 1.8 vCPU-hours."]}}